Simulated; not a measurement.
{"formula": "K3MoH8", "space_group": "I-42m", "property": "refractive index and optical absorption", "method": {"name": "r²SCAN by independent particles, moved to HSE06's gap, without excitons, local fields, phonons or spin–orbit coupling", "program": "dft", "known_error": "We have no test on magnets, and in our tests on 54 other crystals with direct gaps over 1.2 eV, it missed the refractive index measured below the gap by 3% on average."}, "notes": ["In a magnet one shift for all transitions is crude, and those within an ion's own shell, which colour many such crystals, are missing.", "The onsets share the error of HSE06's gap. In our one test on a magnet of a 4d or 5d metal HSE06's gap was about 2 eV wider than the measured one, and in 44 magnetic insulators of 3d metals it missed by 0.7 eV on average.", "The remaining notes are on the crystal's structure and ground state.", "r²SCAN can choose the wrong magnetic order, or give one to a crystal that really has none."], "caution": "Some of these results are doubtful; see the notes after them.", "structure": {"cell": {"a": 6.304, "c": 8.25}, "sites": [["K", "2a", 0, 0, 0], ["K", "4d", 0, 0.5, 0.25], ["Mo", "2b", 0, 0, 0.5], ["H", "8i", 0.1079, 0.1079, 0.3234], ["H", "8i", 0.1967, 0.1967, 0.5543]], "relaxed_in": "r²SCAN", "starting_structure": "a calculated one from the Alexandria database"}, "values": {"refractive_index_at_long_wavelengths": 1.75, "electronic_permittivity": 3.05, "refractive_index_at_589_nm": 1.79, "refractive_index_at_589_nm_by_polarisation": {"across c": 1.79, "along c": 1.78}, "birefringence_at_long_wavelengths": 0.005, "birefringence_at_589_nm": 0.003, "abbe_number": 26, "onset_of_direct_absorption_at_1_per_μm_eV": 3.11, "onset_above_band_gap_eV": 0.11, "onset_of_direct_absorption_at_10_per_μm_eV": 4.89, "direct_absorption_at_589_nm_per_μm": 0, "efficiency_of_an_ideal_solar_cell_0.5_μm_thick_by_direct_absorption_percent": 0.9}, "ground_state": {"method": "r²SCAN", "program": "dft", "energy_above_hull_meV_per_atom": 0, "magnetic_order": "antiferromagnetic"}, "notes_on_the_results": {"notes": ["Every transition is moved up by 1.06 eV, which makes the least direct gap 3.11 eV, as in HSE06. The band gap in HSE06 is 3.00 eV, and without phonons nothing is absorbed between the two.", "The transition across r²SCAN's least direct gap is forbidden or nearly so: its Kane energy 2|p|²/m is under 0.01 eV. No transition at that point up to 3.0 eV higher has a mean Kane energy of 1 eV.", "The polarisations' onsets lie close together: their spread, from where one reaches 1 per μm to where all do, is 0.04 eV.", "Up to 10 eV, the mean ε₂, smoothed by 0.1 eV, has peaks of 0.69 at 5.0 eV, 0.48 at 6.0 eV and 6.4 at 7.8 eV.", "Sunlight (AM1.5G) offers 1.9 mA/cm² above the band gap of 3.00 eV, of which a film 500 nm thick on a mirror, with no reflection at its front, absorbs 0.4 by direct transitions. With only the radiative loss of a perfect absorber with that gap, a film's efficiency would be 0.9%.", "The order of its spins splits polarisations that the given structure makes alike, so the spread of the onsets is unsure, and the birefringence may owe something to that order.", "The remaining notes are on the crystal's structure and ground state.", "Without a U, the gap in r²SCAN of a compound with moments on an open d shell can be several times too narrow."]}, "run_times": {"this_property": ["HSE06 single point (24 atoms, 32 k-points, spin-polarised): 32 s on 16 vCPUs (Intel Xeon).", "r²SCAN single point with independent-particle optics (24 atoms, 108 k-points, 130 bands, k·p interpolation between the k-points, spin-polarised): 72 s on 16 vCPUs (Intel Xeon).", "r²SCAN single point with independent-particle optics (24 atoms, 108 k-points, 1 k-point for the optics, 45 empty bands, spin-polarised): 24 s on 16 vCPUs (AMD EPYC).", "Together these used 34 vCPU-minutes."]}}